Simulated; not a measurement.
{"material": "amorphous Al₇₁B₂₉ oxynitride with 23% N", "family": "silicate glasses and oxynitrides", "design": {"base": "Al", "second": "B", "second_percent": 29, "third": null, "third_percent": 0, "fourth": null, "fourth_percent": 0, "nitrogen": 23}, "nominal_atomic_percent": {"Al": 30.27, "B": 12.37, "N": 13.19, "O": 44.17}, "method": "One cell of this glass, which learned potentials quenched from the melt and DFT then relaxed. One cell's values scatter about the glass's. Springs kept the hot anions from pairing. So fast a quench leaves more disorder than a real glass has, and the composition may really crystallise or unmix. VASP then calculated the cells in r²SCAN+rVV10 at one k-point, without spin. A cell counts as relaxed if no force is over 0.15 eV/Å. A learned potential proposes how the ions follow a strain or a field, and directions in which it slides are pinned. That can leave one cell's modulus a fifth too high. The moduli are Voigt's averages, an upper bound. Neighbours are counted within 1.32 times the cation's usual distance to its three nearest anions, and their means are over the cations. The mean bond length averages each kind of bond's median. The formation energy is from the elements' crystals and molecules, whose runs had their own cutoff and k-meshes, with no correction. The electrons' responses are plain r²SCAN's. The spectrum is of independent electrons on a finer mesh, with the empty bands raised by HSE06's shift. Tauc's line is fitted where α is 30,000 to 200,000 per cm, and no gap is given where it ends well below the cells' lowest transitions. The index is at 633 nm, from ε∞ in a finite field, with that spectrum's dispersion.", "check_against_measurements": {"summary": "Against measurements on dense films and bulk glasses of oxides and oxynitrides, this method's mean error, and its root-mean-square error in a change, were: density 1% low and 5% (45 cases); Young's modulus 18% low and 21% (29 cases); index 1% high and 3% (34 cases); dielectric constant κ 3% low and 37% (76 cases); Tauc gap 13% low and 23% (31 cases, and 1 with no value). Over amorphous materials of all sorts, they were 1% high and 2% for 50 bond lengths, and 1% high and 13% for 53 coordination numbers. No formation energy or thermal conductivity was compared.", "properties": {"density": {"bar": "met", "least_change_taken_as_resolved": "12%"}, "Young's modulus": {"bar": "missed, with an error in a change of 21% (23% among films), against a bar of 11% and 64% for predicting no change", "least_change_taken_as_resolved": "26%"}, "refractive index": {"bar": "missed, with an error in a change of 4.1% among films, against a bar of 3.5% and 19% for predicting no change", "least_change_taken_as_resolved": "7%"}, "dielectric constant κ": {"bar": "missed, with an error in a change of 37% (45% among films), against a bar of 15% and 90% for predicting no change", "least_change_taken_as_resolved": "57%"}, "Tauc gap": {"bar": "missed, with an error in a change of 23%, against a bar of 9% and 39% for predicting no change", "least_change_taken_as_resolved": "26%"}, "mean bond length": {"bar": "missed, with an error in a change of 2.7% among films, against a bar of 2% and 22% for predicting no change", "least_change_taken_as_resolved": "4%"}, "mean coordination number": {"bar": "missed, with an error in a change of 13% (15% among films), against a bar of 10% and 69% for predicting no change", "least_change_taken_as_resolved": "17%"}}}, "caution": "Some of these results are doubtful; see the notes after them.", "atoms_in_the_cell": {"Al": 31, "B": 13, "N": 14, "O": 45}, "density_g_per_cm3": 2.844, "youngs_modulus_gpa": 153.785, "mean_coordination": 4.045, "mean_bond_length_angstrom": 1.738, "formation_energy_ev_per_atom": -2.53, "static_dielectric_constant": 7.856, "refractive_index": 1.723, "tauc_gap_ev": 5.341, "bulk_modulus_gpa": 128.078, "shear_modulus_gpa": 59.154, "electronic_dielectric_constant": 2.914, "hse06_gap_between_levels_at_gamma_ev": 4.423, "failures": [], "structure_from_the_learned_potential": {"cubic_cell_side_angstrom": 10.347, "positions_angstrom": {"Al": [[3.813, 7.838, 7.363], [0.886, 2.56, 1.92], [9.387, 9.442, 9.216], [8.303, 1.703, 6.45], [4.687, 6.231, 9.779], [4.372, 9.755, 3.383], [5.569, 2.802, 7.066], [6.171, 10.314, 8.385], [6.645, 2.147, 10.23], [0.681, 10.19, 1.657], [10.026, 5.635, 2.412], [7.094, 3.561, 2.419], [0.087, 5.975, 5.925], [3.013, 7.082, 4.867], [5.549, 8.558, 0.584], [1.367, 3.327, 6.63], [5.191, 4.879, 4.276], [7.472, 6.683, 0.809], [1.784, 6.198, 8.579], [8.633, 0.906, 3.32], [4.052, 2.524, 2.202], [3.459, 1.65, 8.118], [3.844, 2.242, 5.055], [0.824, 8.397, 6.868], [9.49, 8.346, 3.854], [8.929, 4.118, 10.274], [2.111, 4.72, 3.637], [1.901, 7.798, 2.312], [9.488, 3.469, 4.496], [5.882, 7.891, 5.087], [8.522, 4.503, 7.027]], "B": [[4.64, 10.153, 6.386], [8.539, 7.453, 5.979], [2.633, 0.89, 0.254], [7.563, 9.413, 6.827], [5.341, 4.921, 1.664], [9.412, 1.516, 0.129], [3.39, 4.578, 8.026], [2.712, 8.293, 10.102], [7.898, 5.765, 4.416], [7.133, 8.863, 2.771], [0.452, 0.891, 7.665], [4.756, 0.448, 0.414], [10.016, 6.628, 10.26]], "N": [[4.31, 1.224, 6.517], [9.85, 8.057, 5.629], [5.285, 3.862, 2.672], [4.116, 3.403, 8.061], [9.127, 5.827, 0.809], [2.011, 1.117, 1.369], [10.043, 2.742, 0.471], [8.5, 5.982, 5.827], [3.549, 0.62, 9.68], [7.369, 8.23, 6.114], [10.126, 4.043, 6.106], [8.208, 9.509, 3.377], [4.894, 9.335, 7.551], [3.676, 6.013, 8.292]], "O": [[0.392, 9.836, 7.922], [5.876, 10.095, 10.104], [3.134, 8.314, 3.454], [10.289, 1.13, 2.706], [7.873, 9.447, 8.24], [4.526, 7.043, 5.848], [7.357, 3.17, 6.719], [7.487, 1.914, 2.582], [9.511, 7.824, 9.821], [2.384, 8.143, 8.796], [0.177, 4.001, 3.129], [7.217, 0.336, 6.433], [3.946, 7.749, 0.173], [1.877, 8.7, 0.766], [2.32, 3.19, 5.125], [5.9, 8.581, 3.362], [6.505, 6.139, 4.438], [0.897, 6.119, 10.053], [1.957, 4.475, 7.863], [8.905, 6.609, 3.464], [2.479, 3.419, 2.388], [2.427, 8.255, 6.209], [6.461, 5.707, 1.848], [1.534, 5.957, 4.941], [6.11, 1.75, 8.542], [3.659, 5.628, 3.888], [5.086, 3.516, 5.404], [4.798, 9.577, 5.143], [9.627, 1.509, 7.546], [1.37, 6.142, 2.429], [4.044, 1.287, 3.542], [8.159, 1.3, 10.015], [6.229, 7.099, 9.929], [0.471, 8.759, 2.759], [8.034, 4.378, 3.857], [7.294, 3.644, 0.579], [5.117, 1.787, 0.854], [4.496, 5.011, 0.627], [10.042, 0.169, 0.16], [4.556, 9.854, 1.548], [8.986, 1.814, 4.84], [7.158, 8.36, 1.45], [1.625, 1.65, 7.542], [8.678, 4.677, 8.686], [0.564, 6.74, 7.467]]}}, "structure_relaxed_by_dft": {"cubic_cell_side_angstrom": 10.339, "positions_angstrom": {"Al": [[3.789, 7.833, 7.355], [0.905, 2.562, 1.917], [9.344, 9.459, 9.242], [8.276, 1.706, 6.442], [4.67, 6.232, 9.768], [4.363, 9.741, 3.384], [5.566, 2.807, 7.081], [6.166, 10.314, 8.377], [6.665, 2.09, 10.249], [0.716, 10.186, 1.677], [10.013, 5.633, 2.414], [7.096, 3.6, 2.391], [0.077, 5.985, 5.904], [3.006, 7.068, 4.86], [5.548, 8.548, 0.579], [1.358, 3.333, 6.619], [5.188, 4.87, 4.278], [7.469, 6.666, 0.798], [1.769, 6.177, 8.565], [8.636, 0.921, 3.306], [4.04, 2.501, 2.206], [3.441, 1.649, 8.112], [3.843, 2.237, 5.059], [0.815, 8.39, 6.884], [9.498, 8.353, 3.848], [8.935, 4.106, 10.254], [2.106, 4.722, 3.623], [1.91, 7.784, 2.295], [9.477, 3.458, 4.48], [5.861, 7.879, 5.089], [8.516, 4.509, 7.023]], "B": [[4.628, 10.138, 6.386], [8.519, 7.449, 5.972], [2.632, 0.898, 0.259], [7.546, 9.409, 6.816], [5.319, 4.904, 1.672], [9.444, 1.508, 0.139], [3.388, 4.569, 8.024], [2.7, 8.308, 10.069], [7.892, 5.766, 4.415], [7.134, 8.858, 2.771], [0.431, 0.895, 7.66], [4.745, 0.442, 0.417], [10.004, 6.633, 10.255]], "N": [[4.313, 1.218, 6.519], [9.837, 8.048, 5.629], [5.272, 3.845, 2.675], [4.114, 3.4, 8.068], [9.125, 5.815, 0.807], [2.057, 1.116, 1.403], [10.063, 2.741, 0.456], [8.485, 5.98, 5.822], [3.54, 0.616, 9.672], [7.358, 8.224, 6.109], [10.109, 4.047, 6.091], [8.216, 9.514, 3.347], [4.888, 9.319, 7.549], [3.664, 6.008, 8.279]], "O": [[0.363, 9.834, 7.924], [5.881, 10.092, 10.099], [3.138, 8.295, 3.444], [10.301, 1.143, 2.714], [7.852, 9.435, 8.231], [4.512, 7.024, 5.852], [7.345, 3.18, 6.727], [7.518, 1.951, 2.551], [9.481, 7.834, 9.83], [2.368, 8.153, 8.761], [0.183, 4.001, 3.125], [7.192, 0.341, 6.432], [3.942, 7.764, 0.134], [1.878, 8.706, 0.759], [2.323, 3.19, 5.124], [5.906, 8.58, 3.373], [6.491, 6.137, 4.428], [0.912, 6.15, 10.054], [1.943, 4.466, 7.862], [8.907, 6.624, 3.46], [2.485, 3.421, 2.389], [2.407, 8.239, 6.192], [6.499, 5.632, 1.829], [1.529, 5.948, 4.931], [6.119, 1.751, 8.553], [3.658, 5.619, 3.884], [5.082, 3.514, 5.409], [4.774, 9.549, 5.143], [9.601, 1.518, 7.539], [1.369, 6.133, 2.416], [4.045, 1.27, 3.553], [8.186, 1.239, 10.023], [6.222, 7.077, 9.921], [0.502, 8.763, 2.772], [8.041, 4.382, 3.838], [7.302, 3.613, 0.538], [5.113, 1.781, 0.864], [4.457, 5.042, 0.651], [10.09, 0.161, 0.176], [4.558, 9.833, 1.552], [8.965, 1.812, 4.837], [7.146, 8.329, 1.456], [1.611, 1.651, 7.53], [8.703, 4.708, 8.679], [0.552, 6.724, 7.458]]}}, "notes_on_the_results": {"known_limit": "Over the 6 cells of amorphous Al₇₁B₂₉ oxynitride with 23% N, 5 of the 76 B atoms have only two neighbours. The learned potential's fast quench often leaves such atoms, so boron's coordination here, and the properties that depend on it, needn't be a real glass's."}, "run_times": ["melt and quench on the learned potential PET-MAD-S 1.6 (with VASP's single points, to correct its pressure), 6 runs (101 to 103 atoms): 4,691 to 7,564 s each on 4 vCPUs (AMD EPYC, Intel Xeon).", "r²SCAN+rVV10 relaxation in VASP, 6 runs (101 to 103 atoms): 228 to 399 s each on 16 vCPUs (AMD EPYC, Intel Xeon).", "r²SCAN response to a field in VASP, 4 runs (101 to 103 atoms): 545 to 950 s each on 16 vCPUs (AMD EPYC, Intel Xeon).", "r²SCAN+rVV10 force constants in VASP, 4 runs (101 to 103 atoms): 315 to 645 s each on 16 vCPUs (AMD EPYC, Intel Xeon).", "r²SCAN+rVV10 elastic constants in VASP, 6 runs (101 to 103 atoms): 596 to 989 s each on 16 vCPUs (AMD EPYC, Intel Xeon).", "HSE06 levels in VASP, 4 runs (101 to 103 atoms): 91 to 121 s each on 16 vCPUs (AMD EPYC, Intel Xeon).", "r²SCAN optical spectrum in VASP, 4 runs (101 to 103 atoms): 445 to 607 s each on 16 vCPUs (AMD EPYC)."]}